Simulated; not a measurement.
{"formula": "Bi3AlS6", "space_group": "Cmc2_1", "property": "relaxed structure and formation energy", "method": {"name": "r²SCAN+rVV10", "program": "dft", "known_error": "On compounds with a large volume per atom in our tests, it missed measured formation enthalpies by 0.06 eV per atom and volumes by 1.7% on average. Its competing phases and elements may have used any of our builds. Put on one zero, their energies agreed within 0.13 meV per atom in nine of ten, but about one magnetic run in fifty ended in another state."}, "notes": ["A learned potential took the relaxation's first steps, and DFT finished it. No distortion of lower symmetry was looked for, except any that an order of spins or orbitals brings, so the crystal may be unstable against one.", "The values with spin–orbit coupling rest on a further run, with no atom moved. All the others leave it out. In our tests on four compounds of Pb, formation energies lay 0.12 eV per atom below measured enthalpies on average without the coupling, and 0.03 below with it.", "The hull is built from a list of measured and predicted phases of these elements, in the same method. Most of those were relaxed by a learned potential and then loosely by DFT, which in a few left the potential's cell as it was.", "Without spin–orbit coupling, which lowers free atoms of Tl, Pb, Bi and Po, the cohesive energy is too high.", "A label such as Bi1 counts that element's sites, in the structure's order.", "The formation energy is relative to rhombohedral Bi, fcc Al and orthorhombic S₈.", "Our list of phases has no other structure of this formula, so none was compared.", "Without spin–orbit coupling, the gap in r²SCAN+rVV10 of a compound of Pb, Bi or Po can be far wider than the real one, as it is in PbTe and Bi₂Te₃.", "With spin–orbit coupling a gap in r²SCAN+rVV10 is usually too narrow, so it needn't be nearer the real one than the gap without."], "structure": {"cell": {"a": 10.965, "b": 13.591, "c": 6.534}, "sites": [["Bi", "4a", 0, 0.1032, 0], ["Bi", "8b", 0.1858, 0.396, 0.0675], ["Al", "4a", 0, 0.3018, 0.6145], ["S", "4a", 0, 0.2801, 0.2763], ["S", "4a", 0, 0.454, 0.7527], ["S", "8b", 0.1609, 0.027, 0.2866], ["S", "8b", 0.163, 0.2357, 0.7781]], "relaxed_in": "r²SCAN+rVV10", "before_relaxation": {"source": "a calculated one from the Alexandria database", "space_group": "Cmc2_1", "cell": {"a": 11.096, "b": 13.831, "c": 6.576}, "sites": [["Bi", "4a", 0, 0.1029, 0], ["Bi", "8b", 0.1855, 0.3933, 0.0546], ["Al", "4a", 0, 0.3026, 0.6116], ["S", "4a", 0, 0.2828, 0.2719], ["S", "4a", 0, 0.4525, 0.7542], ["S", "8b", 0.1606, 0.0233, 0.2816], ["S", "8b", 0.1615, 0.2357, 0.7738]]}}, "values": {"formation_energy_eV_per_atom": -0.619, "energy_above_hull_meV_per_atom": 36, "cohesive_energy_eV_per_atom": 3.6, "band_gap_eV": 1.81, "gap_is_direct": false, "least_direct_gap_eV": 1.97, "density_g_per_cm3": 5.77, "volume_Å3_per_atom": 24.34, "magnetic_order": "none", "formation_energy_with_spin_orbit_eV_per_atom": -0.515, "band_gap_with_spin_orbit_eV": 1.25, "least_direct_gap_with_spin_orbit_eV": 1.34, "dimensions_of_bonding": 3, "is_polar": true, "nearest_neighbours_Å": {"Al–S": 2.23, "Bi–S": 2.7}, "neighbours": {"Bi1 and Bi2": "7 S at 2.70 to 3.13 Å", "Al": "4 S (1 at 2.23, 1 at 2.26 and 2 at 2.27 Å) [AlS₄ tetrahedron, angles 100 to 121°]", "S1 and S4": "1 Al at 2.23 to 2.27 Å and 3 Bi at 2.80 to 3.01 Å", "S2": "1 Al at 2.26 Å and 4 Bi (2 at 3.00 and 2 at 3.13 Å)", "S3": "4 Bi at 2.70 to 2.86 Å"}, "shortest_distances_of_other_pairs_Å": {"Bi–Al": 3.69}, "lowest_mixture_of_other_formulas": [{"formula": "Bi2S3", "space_group": "Pnma", "share_of_atoms": 0.75, "formation_energy_eV_per_atom": -0.454, "structure_is_from": "the Materials Project"}, {"formula": "Al2S3", "space_group": "I4_1/amd", "share_of_atoms": 0.25, "formation_energy_eV_per_atom": -1.26, "structure_is_from": "the Materials Project"}], "energy_above_that_mixture_meV_per_atom": 36}, "notes_on_the_results": {"notes": ["Through its 7 S, Bi1 shares edges with 8 Bi and 1 Al, and corners with 2 Bi and 1 Al. Through its 7 S, Bi2 shares a face with 1 Bi, edges with 5 Bi and 1 Al, and corners with 5 Bi and 3 Al. Through its 4 S, Al shares edges with 3 Bi, and corners with 7 Bi.", "The relaxed crystal is itself among the listed phases, one from Alexandria.", "No moments survive from a start with parallel spins.", "The band gap is indirect, from the zone-boundary point k = (0, 1, 0) to a point near k = (0, 0, 0.43). The least direct gap lies at the zone-boundary point k = (0, 1, 0). Here k is in the reciprocal axes of the conventional cell."]}, "run_times": {"relaxation_and_ground_state": ["The learned potential PET-MAD, first guess at the structure, which DFT may not use (20 atoms): 14 s on 4 vCPUs (AMD EPYC).", "r²SCAN+rVV10 single point, 2 runs (20 atoms): 17 s (3×3×3 k-mesh) and 30 s (24 k-points, spin-polarised) on 4 vCPUs (AMD EPYC).", "r²SCAN+rVV10 single point (20 atoms, 90 k-points): 15 s on 16 vCPUs (AMD EPYC).", "r²SCAN+rVV10 relaxation (20 atoms, 24 k-points, 6 steps): 18 s on 16 vCPUs (AMD EPYC).", "r²SCAN+rVV10 single point with band energies, 2 runs (20 atoms, 24 k-points): 18 s (bands at 50 k-points) and 19 s (bands at 42 k-points) on 16 vCPUs (AMD EPYC).", "r²SCAN+rVV10 single point with band energies (20 atoms, 24 k-points, bands at 7 k-points): 21 s on 4 vCPUs (AMD EPYC).", "r²SCAN+rVV10+SOC single point with band energies, 2 runs (20 atoms, 3×3×3 k-mesh): 27 s (bands at 11 k-points) and 38 s (with a search for the band edges over many further k-points) on 16 vCPUs (AMD EPYC).", "Together these used 41 vCPU-minutes."]}}